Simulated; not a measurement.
{"formula": "ErPtSb", "space_group": "F-43m", "property": "electronic permittivity and Born charges", "method": {"name": "HSE06 perturbation theory, with the ions held, on the structure from r²SCAN", "program": "our DFT code", "known_error": "In our tests of HSE06 on 19 crystals without moments, the electronic permittivity was typically 2% from the measured one, and at worst 35% too low, but no tested crystal had 4f in the core."}, "notes": ["The indices and the reflectance, at normal incidence, hold well below the gap and above the vibrations, and the polarisability is by Clausius and Mossotti's relation.", "The structure's stability wasn't tested in HSE06.", "The remaining notes are on the crystal's structure and ground state.", "Er is calculated as trivalent, with its 4f electrons held in the core, so their moment and levels are left out. Its PAW file is pslibrary's, regenerated with an added f projector that was set by agreement with VASP.", "The ground state's band edges weren't searched for again with spin–orbit coupling, so its gap with that may be too wide. The ground state's two gaps alone don't show whether spin–orbit coupling has inverted the bands.", "With spin–orbit coupling a gap in r²SCAN is usually too narrow, unless the bands are inverted, so it needn't be nearer the real one than the gap without.", "The ground state's values with spin–orbit coupling are our DFT code's without it, plus the changes that VASP finds in r²SCAN, since our DFT code can't add it with our PAW files that hold 4f electrons in the core."], "caution": "Some of these results are doubtful; see the notes after them.", "values": {"electronic_permittivity": 15.9, "refractive_index": 3.99, "principal_refractive_indices": [3.988, 3.988, 3.988], "birefringence": 0.0, "reflectance_below_the_gap": 0.359, "electronic_polarisability_Å3_per_formula_unit": 13.8, "electronic_permittivity_tensor": [[15.9, 0, 0], [0, 15.9, 0], [0, 0, 15.9]], "born_charges_e": [{"site": "Er", "mean": 1.94}, {"site": "Pt", "mean": -2.0}, {"site": "Sb", "mean": 0.06}]}, "structure": {"cell": {"a": 6.53}, "sites": [["Er", "4a", 0, 0, 0], ["Pt", "4c", 0.25, 0.25, 0.25], ["Sb", "4b", 0.5, 0.5, 0.5]], "relaxed_in": "r²SCAN", "starting_structure": "a calculated one from the Materials Project"}, "ground_state": {"method": "r²SCAN", "program": "our DFT code", "energy_above_hull_meV_per_atom": 0, "magnetic_order_without_4f_moments": "none"}, "notes_on_the_results": {"notes": ["Where the gap without exact exchange is narrow or closed, as it is here, HSE06's electronic permittivity can be far off.", "Spin–orbit coupling more than halves the gap in r²SCAN, so these values, which leave it out, may be far off.", "The remaining notes are on the crystal's structure and ground state.", "Without spin–orbit coupling, a narrow gap in r²SCAN of a compound of Sb, Te, Hg or Tl can be too wide as well as too narrow."]}, "run_times": {"this_property": ["Our DFT code, HSE06 single point (3 atoms, 5×5×5 k-mesh): 14 s on 16 vCPUs (AMD EPYC).", "Our DFT code, HSE06 DFPT permittivity and Born charges with their ground state (3 atoms, 5×5×5 k-mesh, 8×8×8 non-uniform k-mesh for the field's response in a reduced basis, 3×3×3 k-mesh for the exact exchange in that response): 99 s on 16 vCPUs (AMD EPYC).", "Together these used 30 vCPU-minutes."]}}